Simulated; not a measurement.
{"formula": "Sc2FeRh5B2", "space_group": "P4/mbm", "property": "phonon-limited electrical resistivity", "method": {"name": "Harmonic phonons and their coupling to each spin's electrons by linear response in PBEsol, without spin–orbit coupling, and then the Boltzmann equation with the spins held in the ground state's order, whose result our own script scales to the converged plasma energies", "program": "dft", "known_error": "It leaves out magnons and disorder of the spins, and in our tests it gave 0.24 to 0.79 times the measured resistivities of seven magnets that are ordered at 300 K, and Fe's current a polarisation of 21%, against 77% measured in a film (arXiv:2412.20531)."}, "notes": ["The mesh of phonons stands for a supercell 11 Å wide.", "The resistivity that is given without an axis is the inverse of the conductivity's mean over directions, any mean free path is a mean too, and each plasma energy a root mean square.", "Magnons and disorder of the spins are left out. They add to the resistivity and mix the two spins' currents, the more so the nearer the ordering temperature is, which isn't calculated here.", "A magnet's phonons are interpolated plainly, with no correction from the mesh for the Fermi surface, which can put λ a fifth or more off.", "These numbers are for spins that are held in order, which can itself make directions differ. If the real crystal orders only below 300 K, or not at all, then at 300 K its current isn't polarised, and any disordered moments may scatter more than the phonons do.", "It's in PBEsol since we don't run r²SCAN's linear response on magnets.", "The remaining notes are on the crystal's structure and ground state.", "r²SCAN can give a metal moments that are too large, or that the real one lacks, and can choose the wrong order."], "caution": "Some of these results are doubtful; see the notes after them.", "structure": {"cell": {"a": 9.262, "c": 3.053}, "sites": [["Sc", "4g", 0.1749, 0.6749, 0], ["Fe", "2a", 0, 0, 0], ["Rh", "2c", 0, 0.5, 0.5], ["Rh", "8j", 0.0706, 0.2156, 0.5], ["B", "4g", 0.3756, 0.8756, 0]], "relaxed_in": "r²SCAN", "starting_structure": "a measured one from the Crystallography Open Database"}, "values": {"resistivity_300K_microohm_cm": 38, "resistivity_by_axis_300K_microohm_cm": {"a": 76, "c": 19}, "current_weighted_mean_free_path_300K_nm": 7.1, "currents_spin_polarisation_towards_the_majority_percent": 41, "largest_size_of_that_polarisation_along_any_direction_percent": 54, "carriers_by_spin": {"majority": {"plasma_energy_eV": 2.5, "states_at_fermi_level_per_eV_per_atom": 0.21, "electron_phonon_coupling_lambda": 0.31, "transport_electron_phonon_coupling": 0.32}, "minority": {"plasma_energy_eV": 1.9, "states_at_fermi_level_per_eV_per_atom": 0.25, "electron_phonon_coupling_lambda": 0.43, "transport_electron_phonon_coupling": 0.45}}}, "ground_state": {"method": "r²SCAN", "program": "dft", "energy_above_hull_meV_per_atom": 0, "magnetic_order": "ferromagnetic"}, "notes_on_the_results": {"notes": ["The values aren't for the structure given, but for the one to which it relaxes again in PBEsol, where its volume is 2.0% smaller. The moments within its atoms' spheres are 16% below the ground state's, and its net moment is 4.25 μB per formula unit, against the ground state's 4.75.", "The current is shared between the spins by Ziman's formula, as if only phonons scattered, and no collision flipped a spin. Its polarisation is then +41% in the mean over directions, and runs from +34% to +54% with the direction.", "Any mean free path isn't scaled to the converged plasma energies, and its convergence wasn't checked. With an eighth of the points on the mesh for the Fermi surface, the resistivity differs by up to 2%. For any spin that carries much of the current, the full mesh's density of states is within 3% of the converged one. The phonons' own mesh wasn't refined. At q = (0.5, 0, 0), q = (0.5, 0, 0.5), q = (0.5, 0.5, 0) and q = (0.5, 0.5, 0.5) in the reciprocal axes of the cell that is given, where a distortion would double the primitive cell, the phonons are merely interpolated, so an instability there could be missed."]}, "run_times": {"this_property": ["PBEsol single point (20 atoms, 32 k-points, spin-polarised): 29 s on 4 vCPUs (Intel Xeon).", "PBEsol single point (20 atoms, 352 k-points, spin-polarised): 11 s on 16 vCPUs (AMD EPYC).", "PBEsol relaxation (20 atoms, 144 k-points, spin-polarised, 6 steps): 21 s on 16 vCPUs (Intel Xeon).", "PBEsol DFPT electron–phonon coupling with its ground state and Boltzmann resistivity (20 atoms, 108 k-points, 4-point q-mesh, 2,048-point fine k- and q-mesh, spin-polarised): 51 min on 60 vCPUs (AMD EPYC).", "Together these used 51 vCPU-hours."]}}